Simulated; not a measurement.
{"formula": "C4H3KO4", "space_group": "Pbcm", "property": "Bader charges", "method": {"name": "r²SCAN+rVV10, with Bader's analysis of the density", "program": "our DFT code", "known_error": "In our tests on over 100 crystals, our DFT code's and VASP's mean charges of an element differed by 0.01 e in the median, and by about 0.3 e at most, in perchlorates, where our DFT code's match a calculation with all the electrons."}, "notes": ["Sites are numbered by element in the order of the structure's list, and are given only where an element's atoms differ by 0.05 e or more.", "A Bader charge is not an oxidation state: in a salt it's usually smaller, and in an alloy it also counts how the atoms share the space.", "Our own script averages the atoms' charges, and gives any maximum of the density on a bond between two like atoms of a non-metal or metalloid to those atoms.", "The remaining notes are on the crystal's structure and ground state.", "The gap in r²SCAN+rVV10 is typically 20 to 30% too narrow, by our tests."], "values": {"mean_charges_e": {"K": 0.89, "H": 0.27, "C": 0.83, "O": -1.26}, "charges_of_unlike_sites_e": {"H1": 0.65, "H2": 0.08, "C1": 1.7, "C2": -0.03}, "mean_basin_volumes_Å3": {"K": 20.0, "H": 4.4, "C": 7.8, "O": 17.1}}, "structure": {"cell": {"a": 4.429, "b": 7.643, "c": 15.886}, "sites": [["K", "4c", 0.2408, 0.25, 0], ["H", "4d", 0.0002, 0.7077, 0.25], ["H", "8e", 0.4145, 0.5697, 0.6765], ["C", "8e", 0.2177, 0.6027, 0.1474], ["C", "8e", 0.4155, 0.5088, 0.2079], ["O", "8e", 0.0079, 0.7058, 0.1746], ["O", "8e", 0.2643, 0.5802, 0.0711]], "relaxed_in": "r²SCAN+rVV10", "starting_structure": "a measured one from the Crystallography Open Database"}, "ground_state": {"method": "r²SCAN+rVV10", "program": "our DFT code", "energy_above_hull_meV_per_atom": 183, "magnetic_order": "none"}, "run_times": {"this_property": ["Our DFT code, r²SCAN+rVV10 single point with Bader charges (48 atoms, 80 k-points): 35 s on 16 vCPUs (AMD EPYC)."]}}